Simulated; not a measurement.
{"formula": "BaTi2F11", "space_group": "Ima2", "property": "relaxed structure and formation energy", "method": {"name": "r²SCAN", "program": "dft", "known_error": "On oxides and halides in our tests, it missed measured formation enthalpies by 0.07 eV per atom and volumes by 1% on average. Its competing phases and elements may have used any of our builds. Put on one zero, their energies agreed within 0.13 meV per atom in nine of ten, but about one magnetic run in fifty ended in another state."}, "notes": ["The hull is built from a list of measured and predicted phases of these elements, in the same method. Most of those were relaxed by a learned potential and then loosely by DFT, which in a few left the potential's cell as it was.", "In our tests the cohesive energies of 22 transition metals missed by 0.4 eV per atom on average, and a compound carries its elements' errors in proportion.", "A label such as Ti1 counts that element's sites, in the structure's order.", "The formation energy is relative to bcc Ba, ω-Ti (lower in r²SCAN than its usual form) and F₂ molecules.", "Our list of phases has no other structure of this formula, so none was compared.", "Where the moments lie on non-metals, the gap in r²SCAN can be far narrower than a hybrid functional's.", "r²SCAN can choose the wrong magnetic order, or give one to a crystal that really has none."], "caution": "Some of these results are doubtful; see the notes after them.", "values": {"formation_energy_eV_per_atom": -3.483, "energy_above_hull_meV_per_atom": 84, "cohesive_energy_eV_per_atom": 4.99, "band_gap_eV": 1.39, "gap_is_direct": true, "least_direct_gap_eV": 1.39, "density_g_per_cm3": 2.99, "volume_Å3_per_atom": 17.52, "magnetic_order": "ferromagnetic", "kind_of_order_is_decided_in_this_method": false, "net_moment_μB_per_formula_unit": 1.0, "dimensions_of_bonding": 3, "is_polar": true, "nearest_neighbours_Å": {"Ti–F": 1.83, "F–F": 1.91, "Ba–F": 2.64}, "neighbours": {"Ba": "8 F at 2.64 to 2.76 Å [distorted BaF₈ cube]", "Ti1": "6 F (5 at 1.83 to 1.85 and 1 at 2.17 Å) [TiF₆ octahedron, uneven bonds, angles 79 to 101°]", "Ti2": "7 F at 1.84 to 2.23 Å", "F1": "1 F at 1.91 Å and 2 Ti at 2.01 and 2.17 Å", "F2": "1 F at 1.91 Å and 1 Ti at 2.05 Å (F–F–Ti 61°)", "F3": "2 Ti at 1.83 and 2.23 Å (141° apart)", "F4, F5, F6 and F7": "1 Ti at 1.84 to 1.85 Å and 1 Ba at 2.64 to 2.76 Å"}, "shortest_distances_of_other_pairs_Å": {"Ti–Ti": 3.83}, "lowest_mixture_of_other_formulas": [{"formula": "BaTiF6", "space_group": "R-3m", "share_of_atoms": 0.571, "formation_energy_eV_per_atom": -3.973, "structure_is_from": "the Materials Project"}, {"formula": "TiF4", "space_group": "Pnma", "share_of_atoms": 0.357, "formation_energy_eV_per_atom": -3.623, "structure_is_from": "the Materials Project"}, {"formula": "F2", "space_group": "C2/c", "share_of_atoms": 0.071, "formation_energy_eV_per_atom": -0.048, "structure_is_from": "the Materials Project"}], "energy_above_that_mixture_meV_per_atom": 84}, "structure": {"cell": {"a": 11.395, "b": 7.898, "c": 10.903}, "sites": [["Ba", "4a", 0, 0, 0], ["Ti", "4b", 0.25, 0.1777, 0.2811], ["Ti", "4b", 0.25, 0.6988, 0.2274], ["F", "4b", 0.25, 0.0557, 0.7336], ["F", "4b", 0.25, 0.5471, 0.0748], ["F", "4b", 0.25, 0.5482, 0.8175], ["F", "8c", 0.1368, 0.1653, 0.1614], ["F", "8c", 0.1373, 0.2421, 0.8878], ["F", "8c", 0.1363, 0.6698, 0.346], ["F", "8c", 0.1363, 0.6926, 0.6374]], "relaxed_in": "r²SCAN", "before_relaxation": {"source": "a calculated one from the Alexandria database", "space_group": "Ima2", "cell": {"a": 11.281, "b": 8.251, "c": 10.958}, "sites": [["Ba", "4a", 0, 0, 0], ["Ti", "4b", 0.25, 0.1663, 0.2881], ["Ti", "4b", 0.25, 0.6757, 0.2149], ["F", "4b", 0.25, 0.0713, 0.7322], ["F", "4b", 0.25, 0.532, 0.0707], ["F", "4b", 0.25, 0.5448, 0.8309], ["F", "8c", 0.1349, 0.1511, 0.1671], ["F", "8c", 0.1352, 0.2436, 0.8914], ["F", "8c", 0.135, 0.6571, 0.3358], ["F", "8c", 0.137, 0.7046, 0.6312]]}}, "notes_on_the_results": {"notes": ["DFT reaches this structure both by itself and after a learned potential has taken the relaxation's first steps. No distortion of lower symmetry was looked for, except any that an order of spins or orbitals brings, so the crystal may be unstable against one.", "The lowest orders that were compared lie within 1 meV per magnetic atom of each other, so in this method the crystal would order only below about 10 K, if at all, unless other pairs of spins couple more strongly.", "Through its 8 F, Ba shares corners with 8 Ti. Through its 6 F, Ti1 shares corners with 4 Ba and 2 Ti (Ti–F–Ti 141 to 168°). Through its 7 F, Ti2 shares corners with 4 Ba and 2 Ti.", "The magnetic order is undecided, since the lowest states are too close to rank with confidence.", "The band gap is direct, at the zone-boundary point k = (1, 0, 0). Both edges of the gap belong to the minority spin. Here k is in the reciprocal axes of the conventional cell."]}, "run_times": {"relaxation_and_ground_state": ["The learned potential PET-MAD, first guess at the structure, which DFT may not use (28 atoms): 14 s on 4 vCPUs (Intel Xeon).", "r²SCAN single point, 6 runs (28 atoms): from 14 s (3×3×3 k-mesh, light settings) to 45 s (3×3×3 k-mesh, spin-polarised) on 4 vCPUs (AMD EPYC), summing to 3.5 min.", "r²SCAN single point, 17 runs (spin-polarised): from 9 s (28 atoms, 3×3×3 k-mesh, light settings) to 54 s (56 atoms, 16 k-points, light settings) on 16 vCPUs (AMD EPYC), summing to 7.4 min.", "r²SCAN relaxation, 2 runs (28 atoms, spin-polarised): 27 s (3×3×3 k-mesh, 8 steps) and 76 s (96 k-points, 12 steps) on 16 vCPUs (AMD EPYC).", "r²SCAN single point with band energies, 2 runs (28 atoms, 96 k-points, spin-polarised): 32 s (bands at 4 k-points) and 53 s (bands at 43 k-points) on 16 vCPUs (AMD EPYC).", "Together these used 3.1 vCPU-hours."]}}